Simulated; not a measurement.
{"property": "hyperfine couplings of a paramagnetic defect, as ESR and ENDOR would see them", "host": "diamond", "formula": "C", "defect": "N on a site of C next to S on a site of C", "symbol": "N_C–S_C", "charge": 2, "spin_S": "1/2", "method": "Every coupling is calculated by DFT, and not measured, in the plane-wave PAW program VASP 6.6.1 (a patched build), with the tensors as in Szász, Hornos, Marsman and Gali (Phys. Rev. B 88, 075202). Each is under its method's name: the screened hybrid HSE06; DD-PBE0, an unscreened hybrid with a share of 1/ε∞ = 0.173 of exact exchange (with ε∞ from r²SCAN in our DFT code); the meta-GGA r²SCAN; or the GGA PBEsol. With less exact exchange a trapped carrier tends to spread further. The cell has 216 sites, on r²SCAN's lattice from our DFT code, with the Γ point alone, a cutoff of 400 eV and the PAW files C, N and S_GW. The starting structure and the spin came from an earlier search over sites, shapes and spins, in r²SCAN and HSE06 in our DFT code. HSE06 relaxed it at that spin, aiming at forces under 0.05 eV/Å. Each method was then made self-consistent at that one structure and spin, from HSE06's orbitals. The contact term includes VASP's perturbative term for the core's polarisation at C and N, which VASP finds with a GGA's potential in every method. It leaves out the frozen core's polarisation at S. The calculation is scalar-relativistic, with no spin–orbit coupling, and so has no g shift and no orbital term. It has no vibrations either. Nuclear spins, moments and abundances are from EasySpin's table, after Stone (IAEA INDC(NDS)-0658 and 0650).", "lab_check": "For nuclei other than transition-metal guests' own, the method passed its check against 73 measured couplings of 45 centres: HSE06's median error in a coupling's size was 7%, with 65 within 30%. DD-PBE0's was 7%, r²SCAN's 10% and PBEsol's 19%. HSE06's median error in 16 measured quadrupole couplings' sizes was 8%, and 58 of 71 centres had the point group of their source's model. Signs weren't checked, and many of the measured values were read from abstracts or from others' tables. Another 8 measured centres have no finished calculation.", "known_error": "In tests in HSE06 on a few centres, the largest coupling of the atom with the most spin changed by up to 7% in a cell twice as large (5 centres, in SiC, AlN, Si₃N₄ and HfO₂), by up to 3% with a higher cutoff and finer grids (9 centres), and by under 1% when relaxed further (10). In the first two of those tests, weaker couplings changed by up to 11% and 6%. All of those were at the Γ point. For five more centres in smaller cells of InGaZnO₄, In₂O₃ and ZnO, three of them at a mean-value point, the higher cutoff and finer grids changed none by over 4%. In narrower gaps the spin reaches further, and the errors are larger: for Se⁺ in Si, in PBEsol, 512 sites on a mesh changed the nearest Si's coupling by about 20%, and a weaker one by over a factor of two. Each PAW file was tested on a few small radicals or free ions, against all-electron X2C in PySCF in the same functional, with the coupling's operator by our own code. Each isotope below has VASP's error in a for the worst test with s-like spin, and for the worst with pure p or d spin, whose a comes from polarisation alone, where there was such a test. Those errors are percentages of the all-electron HSE06 value, and a positive one lies on the side away from zero. With p or d spin, much of r²SCAN's and PBEsol's difference from HSE06 in a is this error in the core's treatment, so b and the atoms' spins compare the functionals more fairly. The field gradients weren't tested in that way. Quadrupole couplings of B, Zn, Ga, Ge and In may be somewhat off. Searching 61 defects again, with three times the random moves, found a lower state at 7 of their 183 stable charges (4%).", "definitions": "Couplings are for H = S·A·I, with the state's whole spin S, and include the sign of the isotope's magnetic moment. The isotropic part a is the contact term. The axial part b is half of the dipolar principal value of largest size, so an axial tensor has a + 2b along its axis and a − b across it. At g = 2, 28.0 MHz splits a line by 1 mT. Vzz is the electric field gradient's principal value of largest size, and η is |Vxx − Vyy|/|Vzz|. In the methods other than HSE06, b and Vzz are from the principal values whose axes lie nearest to HSE06's. An atom's spin is the net spin, in electrons, of all the space that is nearer to it than to any other atom, so a vacancy's is shared among its neighbours. The parts by angular momentum are those within its PAW sphere, which misses much of a diffuse orbital and can take in some of a neighbour's. Places are in Å from the defect's middle. They and the axes are in the Cartesian frame of the primitive cell below. A small v is a vacancy.", "structure_in_HSE06": {"in_words": "One N lies 0.34 Å from a 4-fold site of C, with 3 C at 1.49 Å and 1 S at 1.98 Å. One S lies on a 4-fold site of C, with 3 C at 1.68 Å and 1 N at 1.98 Å. Those two atoms are 1.98 Å apart.", "atoms_as_element_x_y_z_spin": ["N 0.57 -0.57 0.57 0.45", "S -0.57 0.57 -0.57 0.36", "C 1.32 -1.32 -0.48 -0.01", "C -0.48 -1.32 1.32 -0.01", "C 1.32 0.48 1.32 -0.01", "C -1.51 1.51 0.45 0.01", "C -1.51 -0.45 -1.51 0.01", "C 0.45 1.51 -1.51 0.01"]}, "spin_on_all_atoms_by_element": {"HSE06": {"C": 0.19, "N": 0.45, "S": 0.35}, "DD-PBE0": {"C": 0.2, "N": 0.44, "S": 0.35}, "r²SCAN": {"C": 0.19, "N": 0.45, "S": 0.37}, "PBEsol": {"C": 0.26, "N": 0.41, "S": 0.34}}, "isotopes": {"³³S": {"I": "3/2", "γ/2π_MHz/T": 3.272, "Q_barn": -0.0678, "natural_abundance_percent": 0.76, "tests_on_radicals": {"with s-like spin": {"all_electron_a_in_HSE06_MHz": 230, "VASP's_error_percent": {"HSE06": 1, "r²SCAN": -3, "PBEsol": 3}}, "with pure p spin": {"all_electron_a_in_HSE06_MHz": 34.3, "VASP's_error_percent": {"HSE06": -1, "r²SCAN": -18, "PBEsol": 18}}, "VASP's_error_in_b_in_HSE06_percent": 0}}, "¹⁴N": {"I": "1", "γ/2π_MHz/T": 3.078, "Q_barn": 0.02044, "natural_abundance_percent": 99.632, "tests_on_radicals": {"with s-like spin": {"all_electron_a_in_HSE06_MHz": 127, "VASP's_error_percent": {"HSE06": 2, "r²SCAN": 13, "PBEsol": 5}}, "with pure p spin": {"all_electron_a_in_HSE06_MHz": 26.2, "VASP's_error_percent": {"HSE06": 6, "r²SCAN": 67, "PBEsol": 22}}, "VASP's_error_in_b_in_HSE06_percent": 3}}, "¹³C": {"I": "1/2", "γ/2π_MHz/T": 10.708, "natural_abundance_percent": 1.07, "tests_on_radicals": {"with s-like spin": {"all_electron_a_in_HSE06_MHz": 288, "VASP's_error_percent": {"HSE06": 1, "r²SCAN": 9, "PBEsol": 5}}, "with pure p spin": {"all_electron_a_in_HSE06_MHz": 83.2, "VASP's_error_percent": {"HSE06": 5, "r²SCAN": 40, "PBEsol": 19}}, "VASP's_error_in_b_in_HSE06_percent": 3}}}, "about_the_shells": "No symmetry was imposed on the runs. The approximate point group has those of the crystal's operations that keep the nearby atoms within 0.07 Å (0.2 Å in a flexible network, if its bonds match), and the main spins and their couplings within 15%, in HSE06 or on a mesh if one was run. Spins and tensors are averaged over it, since the supercell and its k-point often have less symmetry than the defect. Where they split like nuclei by more than that, the group found is too low. A shell is the nuclei of one element that lie about as far from the defect's middle and whose principal values match within about 5% of the largest, by symmetry or by chance. Its values are their mean, and its place, neighbours and axis are those of one of them. Only the defect's own atoms, those with the most spin and the most strongly coupled are given, and none that lies nearly as close to the defect's image in the next cell. The values are for one frozen structure, whose spin can be gathered on fewer atoms than ESR finds. A real centre that hops or tunnels between like distortions shows their average, and one on another of the host's sites may differ.", "approximate_point_group": "C3v", "shells": [{"nucleus": "³³S", "count": 1, "role": "the defect's own", "place_Å": "-0.57 0.57 -0.57", "from_the_nearest_atom_with_the_most_spin_Å": 1.98, "neighbours": "3 C at 1.68 Å and 1 N at 1.98 Å", "spin_on_each_atom": {"HSE06": 0.355, "DD-PBE0": 0.353, "r²SCAN": 0.368, "PBEsol": 0.338}, "spin_in_its_sphere_in_HSE06": {"s": 0.048, "p": 0.254, "d": 0.01}, "isotropic_a_MHz": {"HSE06": 243, "DD-PBE0": 231, "r²SCAN": 244, "PBEsol": 208}, "axial_b_MHz": {"HSE06": 43.0, "DD-PBE0": 42.7, "r²SCAN": 42.6, "PBEsol": 41.1}, "principal_values_in_HSE06_MHz": [329, 200, 200], "axis_of_b_in_HSE06": "0.58 -0.58 0.58", "quadrupole_coupling_eQVzz/h_MHz": {"HSE06": 20.6, "DD-PBE0": 20.5, "r²SCAN": 20.5, "PBEsol": 19.6}, "η_in_HSE06": 0.0}, {"nucleus": "¹⁴N", "count": 1, "role": "the defect's own and the one with the most spin in HSE06", "place_Å": "0.57 -0.57 0.57", "neighbours": "3 C at 1.49 Å and 1 S at 1.98 Å", "spin_on_each_atom": {"HSE06": 0.454, "DD-PBE0": 0.442, "r²SCAN": 0.445, "PBEsol": 0.407}, "spin_in_its_sphere_in_HSE06": {"s": 0.037, "p": 0.353}, "isotropic_a_MHz": {"HSE06": 98.9, "DD-PBE0": 93.3, "r²SCAN": 106, "PBEsol": 80.9}, "core's_part_of_a_in_HSE06_MHz": -29.0, "axial_b_MHz": {"HSE06": 28.7, "DD-PBE0": 28.0, "r²SCAN": 28.4, "PBEsol": 25.4}, "principal_values_in_HSE06_MHz": [156, 70.2, 70.2], "axis_of_b_in_HSE06": "0.58 -0.58 0.58", "quadrupole_coupling_eQVzz/h_MHz": {"HSE06": -2.42, "DD-PBE0": -2.46, "r²SCAN": -2.54, "PBEsol": -2.45}, "η_in_HSE06": 0.0}, {"nucleus": "¹³C", "count": 3, "place_Å": "-2.34 0.52 -2.34", "from_the_nearest_atom_with_the_most_spin_Å": 4.26, "neighbours": "4 C at 1.52 to 1.55 Å", "spin_on_each_atom": {"HSE06": 0.019, "DD-PBE0": 0.019, "r²SCAN": 0.019, "PBEsol": 0.02}, "spin_in_its_sphere_in_HSE06": {"s": 0.002, "p": 0.009}, "isotropic_a_MHz": {"HSE06": 15.8, "DD-PBE0": 15.6, "r²SCAN": 17.6, "PBEsol": 15.1}, "core's_part_of_a_in_HSE06_MHz": -1.59, "axial_b_MHz": {"HSE06": 2.2, "DD-PBE0": 2.21, "r²SCAN": 2.24, "PBEsol": 2.22}, "principal_values_in_HSE06_MHz": [20.2, 13.7, 13.5], "axis_of_b_in_HSE06": "0.63 -0.44 0.63"}, {"nucleus": "¹³C", "count": 3, "place_Å": "2.20 -2.20 0.39", "from_the_nearest_atom_with_the_most_spin_Å": 2.3, "neighbours": "4 C at 1.52 to 1.55 Å", "spin_on_each_atom": {"HSE06": 0.01, "DD-PBE0": 0.01, "r²SCAN": 0.01, "PBEsol": 0.011}, "spin_in_its_sphere_in_HSE06": {"s": 0.001, "p": 0.005}, "isotropic_a_MHz": {"HSE06": 8.7, "DD-PBE0": 8.54, "r²SCAN": 9.2, "PBEsol": 8.02}, "core's_part_of_a_in_HSE06_MHz": -0.78, "axial_b_MHz": {"HSE06": 1.54, "DD-PBE0": 1.54, "r²SCAN": 1.53, "PBEsol": 1.49}, "principal_values_in_HSE06_MHz": [11.8, 7.29, 7.01], "axis_of_b_in_HSE06": "0.68 -0.68 0.25"}, {"nucleus": "¹³C", "count": 3, "place_Å": "-3.21 -0.38 -3.21", "from_the_nearest_atom_with_the_most_spin_Å": 5.35, "neighbours": "4 C at 1.52 to 1.54 Å", "spin_on_each_atom": {"HSE06": 0.007, "DD-PBE0": 0.007, "r²SCAN": 0.008, "PBEsol": 0.008}, "spin_in_its_sphere_in_HSE06": {"s": 0.001, "p": 0.004}, "isotropic_a_MHz": {"HSE06": 7.57, "DD-PBE0": 7.67, "r²SCAN": 8.64, "PBEsol": 8.27}, "core's_part_of_a_in_HSE06_MHz": -0.72, "axial_b_MHz": {"HSE06": 0.98, "DD-PBE0": 1.0, "r²SCAN": 1.06, "PBEsol": 1.06}, "principal_values_in_HSE06_MHz": [9.53, 6.65, 6.52], "axis_of_b_in_HSE06": "0.62 0.48 0.62"}, {"nucleus": "¹³C", "count": 6, "place_Å": "-2.32 0.51 1.29", "from_the_nearest_atom_with_the_most_spin_Å": 3.17, "neighbours": "4 C at 1.53 to 1.55 Å", "spin_on_each_atom": {"HSE06": 0.005, "DD-PBE0": 0.005, "r²SCAN": 0.006, "PBEsol": 0.005}, "spin_in_its_sphere_in_HSE06": {"s": 0.001, "p": 0.002}, "isotropic_a_MHz": {"HSE06": 6.76, "DD-PBE0": 6.76, "r²SCAN": 7.77, "PBEsol": 6.84}, "core's_part_of_a_in_HSE06_MHz": -0.3, "axial_b_MHz": {"HSE06": 0.84, "DD-PBE0": 0.83, "r²SCAN": 0.87, "PBEsol": 0.81}, "principal_values_in_HSE06_MHz": [8.44, 6.0, 5.85], "axis_of_b_in_HSE06": "0.91 0.12 -0.41"}, {"nucleus": "¹³C", "count": 3, "place_Å": "-1.51 -0.45 -1.51", "from_the_nearest_atom_with_the_most_spin_Å": 2.95, "neighbours": "3 C at 1.52 to 1.53 Å and 1 S at 1.68 Å", "spin_on_each_atom": {"HSE06": 0.005, "DD-PBE0": 0.006, "r²SCAN": 0.001, "PBEsol": 0.012}, "spin_in_its_sphere_in_HSE06": {"s": -0.001, "p": -0.007}, "isotropic_a_MHz": {"HSE06": -6.59, "DD-PBE0": -6.02, "r²SCAN": -6.88, "PBEsol": -4.26}, "core's_part_of_a_in_HSE06_MHz": 1.13, "axial_b_MHz": {"HSE06": 1.43, "DD-PBE0": 1.46, "r²SCAN": 1.52, "PBEsol": 1.57}, "principal_values_in_HSE06_MHz": [-8.23, -7.81, -3.73], "axis_of_b_in_HSE06": "0.65 -0.40 0.65"}, {"nucleus": "¹³C", "count": 3, "place_Å": "1.32 -1.32 -0.48", "from_the_nearest_atom_with_the_most_spin_Å": 1.49, "neighbours": "1 N at 1.49 Å and 3 C at 1.52 to 1.56 Å", "spin_on_each_atom": {"HSE06": -0.006, "DD-PBE0": -0.004, "r²SCAN": -0.007, "PBEsol": -0.001}, "spin_in_its_sphere_in_HSE06": {"s": -0.001, "p": -0.01}, "isotropic_a_MHz": {"HSE06": -6.5, "DD-PBE0": -5.32, "r²SCAN": -7.19, "PBEsol": -2.24}, "core's_part_of_a_in_HSE06_MHz": 1.96, "axial_b_MHz": {"HSE06": 1.04, "DD-PBE0": 1.1, "r²SCAN": 1.02, "PBEsol": 1.19}, "principal_values_in_HSE06_MHz": [-8.16, -6.92, -4.43], "axis_of_b_in_HSE06": "-0.70 0.70 0.18"}], "agreement_between_methods": {"about": "Each is against HSE06. The overlap is 1 − Σ|s − s′|/Σ(|s| + |s′|) over all atoms, and is 1 where their spins are the same. The counts and the mean are over the shells above that have a principal value of 5 MHz or more in HSE06, and the mean is of the changes' sizes, in the principal value whose axis lies nearest to that of HSE06's largest.", "DD-PBE0": {"overlap_of_the_atoms'_spins": 0.99, "shells_with_the_same_sign_of_a": "8 of 8", "same_strongest_shell": true, "mean_change_in_the_largest_principal_value_percent": 4}, "r²SCAN": {"overlap_of_the_atoms'_spins": 0.97, "shells_with_the_same_sign_of_a": "8 of 8", "same_strongest_shell": true, "mean_change_in_the_largest_principal_value_percent": 8}, "PBEsol": {"overlap_of_the_atoms'_spins": 0.94, "shells_with_the_same_sign_of_a": "8 of 8", "same_strongest_shell": true, "mean_change_in_the_largest_principal_value_percent": 16}}, "host_crystal": {"space_group": "Fd-3m", "primitive_cell_Å": ["0.0000 1.7799 -1.7799", "-1.7799 -1.7799 0.0000", "0.0000 1.7799 1.7799"], "supercell_matrix": [[-3, 0, 3], [-3, 0, -3], [-3, -6, -3]], "nearest_image_Å": 10.7}, "run_times": ["a rough start in PBEsol or PBEsol+U, an HSE06 relaxation, and the couplings in HSE06 and then in the three other methods, in VASP (216 atoms): 1,992 s on 16 vCPUs (AMD EPYC)."]}